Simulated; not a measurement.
{"formula": "La2CuS4", "space_group": "P2_1/c", "property": "surface energy and band edges", "of": {"face": "(0 1 0)", "termination": "S, with S at 0.10 Å and S at 1.31 Å beneath it as cut"}, "method": {"name": "r²SCAN on a slab", "program": "dft"}, "notes": ["The cut isn't flat, but goes round some atoms.", "The slab is bare and stoichiometric. A learned potential (PET-OMat) chose its cut and starting positions, from which r²SCAN relaxed it, with its middle held.", "The remaining notes are on the crystal's structure and ground state.", "r²SCAN puts Cu's and Ag's filled d levels too high, so such a compound's gap is typically 0.6 to 1.1 eV too narrow, and can close."], "caution": "Some of these results are doubtful; see the notes after them.", "structure": {"cell": {"a": 7.76, "b": 7.584, "c": 10.919, "beta": 104.66}, "sites": [["La", "4e", 0.0295, 0.1251, 0.3249], ["La", "4e", 0.4404, 0.2021, 0.139], ["Cu", "4e", 0.1776, 0.6163, 0.4959], ["S", "4e", 0.0539, 0.2123, 0.5867], ["S", "4e", 0.2527, 0.605, 0.707], ["S", "4e", 0.2903, 0.0675, 0.875], ["S", "4e", 0.3897, 0.5548, 0.0259]], "relaxed_in": "r²SCAN", "starting_structure": "a measured one from the Crystallography Open Database", "slab": {"atoms": 84, "thickness_A": 22.8, "surface_cell": {"a": 7.76, "b": 10.92, "gamma": 104.7}}}, "values": {"surface_energy_J_per_m2": null, "ionisation_energy_eV": null, "electron_affinity_eV": null}, "ground_state": {"method": "r²SCAN", "program": "dft", "energy_above_hull_meV_per_atom": 1, "magnetic_order": "none"}, "notes_on_the_results": {"notes": ["More than 3.5 Å below the face, neighbouring atoms move 0.5 Å against each other as the slab relaxes, so it may no longer be a piece of this crystal. So its figures are unreliable, and none is given as a value.", "The cut breaks 17.1 La–S (2.87 to 3.55 Å) and 1.2 S–S (2.11 Å) bonds per nm², besides 2.4 Cu–S (2.96 Å), 2.4 La–Cu (3.29 Å) and 2.4 La–S (3.73 Å) contacts, for the two new faces together.", "The remaining notes are on the crystal's structure and ground state.", "Learned potentials relaxed some other structures of this formula and put them higher, and DFT didn't calculate them, so one may still be lower."], "on_the_method": {"known_error": "None applies, since it gives no value."}}, "run_times": {"this_property": ["The learned potential PET-OMat, first guess at the structure, which DFT may not use (28 atoms): 13 s on 4 vCPUs (Intel Xeon).", "The learned potential PET-OMat, screening and relaxations of candidate slabs, 3 runs (at most 128 atoms): from 56 s (1 face) to 8.9 min (15 faces) on 16 vCPUs (Intel Xeon), summing to 12 min.", "r²SCAN relaxation in a fixed cell, 11 runs (cell with vacuum): from 37 s (28 atoms, 9 k-points, 7 steps) to 3.6 min (84 atoms, 20 k-points, 7 steps) on 16 vCPUs (AMD EPYC), summing to 14 min.", "r²SCAN single point, 11 runs: from 17 s (28 atoms, 9 k-points, cell with vacuum) to 2.7 min (84 atoms, 35 k-points, cell with vacuum) on 16 vCPUs (AMD EPYC), summing to 10 min.", "r²SCAN single point, 5 runs (28 atoms): from 23 s (3×3×3 k-mesh) to 49 s (9 k-points, cell with vacuum) on 4 vCPUs (AMD EPYC), summing to 2.8 min.", "r²SCAN single point with band energies, 3 runs (cell with vacuum): from 88 s (56 atoms, 9 k-points, bands at 16 k-points) to 2.5 min (84 atoms, 4 k-points, bands at 14 k-points) on 16 vCPUs (AMD EPYC), summing to 6.2 min.", "r²SCAN single point with band energies, 2 runs (28 atoms, bands at 1 k-point): 19 s (12 k-points) and 23 s (18 k-points) on 4 vCPUs (AMD EPYC).", "HSE06 single point with band energies (28 atoms, 18 k-points, bands at 3 k-points): 35 s on 32 vCPUs (AMD EPYC).", "HSE06 single point, 3 runs (4 k-points, cell with vacuum): from 42 s (28 atoms) to 3.7 min (56 atoms) on 16 vCPUs (AMD EPYC), summing to 5.2 min.", "Together these used 13 vCPU-hours.", "These runs were for 5 cuts of its faces together."]}}